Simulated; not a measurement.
{"formula": "CoPd3", "space_group": "P4/mmm", "property": "surface energy and work function", "of": {"face": "(0 0 1)", "terminations": ["Pd, with Co at 1.78 Å beneath it as cut", "Pd, with Pd at 2.06 Å and Co at 3.84 Å beneath it as cut"]}, "method": {"name": "r²SCAN on a slab", "program": "dft", "known_error": "In our r²SCAN tests on four faces of Fe and Ni, work functions were 0.25 to 1.0 eV too low, and Fe's mean surface energy matched measurement; other magnets' are untested."}, "notes": ["The slab was started in the crystal's magnetic order, and no other was tried at the face.", "The surface stress is rough: in our test on one face of a metal, it went from 0.8 to 1.9 N/m with the mesh and the thickness.", "The moments are sizes, for each element's outermost atoms, however deep those lie. Each is within a sphere whose radius is about 0.4 of its atom's shortest bond, so a change in that bond at the face changes the value by that alone.", "The cut breaks 54.6 Pd–Pd (2.81 Å) bonds per nm², for the two new faces together.", "The slab's two sides differ, so its energy and stress are their means, and any pair of numbers is in the order of the terminations.", "The slab is bare and stoichiometric. A learned potential (PET-OMat) chose its cut and starting positions, from which r²SCAN relaxed it, with its middle held. A reconstruction may have been missed, and no other thickness was tried.", "The remaining notes are on the crystal's structure and ground state.", "r²SCAN puts the magnetic metals Cr, Fe and Co too low in energy beside many of their compounds, so one that has been made can seem unstable, most of all where that element is among its competing phases.", "r²SCAN can give a metal moments that are too large, or that the real one lacks, and can choose the wrong order."], "caution": "The crystal's structure or ground state is in some doubt; see the notes after the results.", "structure": {"cell": {"a": 2.708, "c": 7.674}, "sites": [["Co", "1a", 0, 0, 0], ["Pd", "1b", 0, 0, 0.5], ["Pd", "2h", 0.5, 0.5, 0.2317]], "relaxed_in": "r²SCAN", "starting_structure": "a calculated one from the Alexandria database", "slab": {"atoms": 8, "thickness_A": 15.3, "surface_cell": {"a": 2.71, "b": 2.71, "gamma": 90.0}}}, "values": {"mean_surface_energy_J_per_m2": 1.58, "work_function_eV": [4.74, 5.13], "mean_tensile_surface_stress_averaged_over_directions_N_per_m": 1.7, "outer_atoms_move_out_from_slab_middle_A": [{"Pd": 0.0}, {"Pd": -0.04}], "moment_within_spheres_of_topmost_atoms_μB": [{"Pd": 0.3, "Co": 2.26}, {"Pd": 0.12, "Co": 2.3}], "their_moment_within_spheres_in_the_crystal_μB": [{"Pd": 0.35, "Co": 2.28}, {"Pd": 0.16, "Co": 2.28}]}, "ground_state": {"method": "r²SCAN", "program": "dft", "energy_above_hull_meV_per_atom": 4, "magnetic_order": "ferromagnetic", "kind_of_order_is_decided_in_this_method": false}, "notes_on_the_results": {"notes": ["The remaining notes are on the crystal's structure and ground state.", "The magnetic order is undecided, since the lowest states are too close to rank with confidence."]}, "run_times": {"this_property": ["The learned potential PET-OMat, first guess at the structure, which DFT may not use (4 atoms): 7 s on 4 vCPUs (AMD EPYC).", "The learned potential PET-OMat, screening and relaxations of candidate slabs, 3 runs (at most 96 atoms): from 28 s (1 face) to 91 s (14 faces) on 16 vCPUs, summing to 2.6 min.", "r²SCAN relaxation in a fixed cell, 5 runs (spin-polarised, cell with vacuum): from 27 s (8 atoms, 196 k-points, 4 steps) to 3.9 min (32 atoms, 42 k-points, 7 steps) on 16 vCPUs (AMD EPYC), summing to 10 min.", "r²SCAN single point, 5 runs (spin-polarised): from 36 s (8 atoms, 1,920 k-points) to 3.8 min (32 atoms, 80 k-points, cell with vacuum) on 16 vCPUs (AMD EPYC), summing to 9.8 min.", "r²SCAN single point, 4 runs (spin-polarised): from 32 s (4 atoms, 3,600 k-points) to 88 s (8 atoms, 400 k-points, cell with vacuum) on 4 vCPUs (AMD EPYC), summing to 4.3 min.", "Together these used 6.3 vCPU-hours.", "These runs were for 5 cuts of its faces together."]}}